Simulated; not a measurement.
{"material": "Ni₃Sn with In on 2 of 6 Sn sites", "family": "alloyed compounds of solder joints and wire bonds", "design": {"compound": "Ni3Sn", "pad_additive": "none", "pad_percent": 30, "solder_additive": "In", "solder_percent": 30}, "formula": "Ni9Sn2In", "started_from": "a measured structure of the plain compound (Lyubimtsev et al., Journal of Alloys and Compounds 340, 167, 2002; Crystallography Open Database 1534846)", "space_group_of_that_start": "P6_3/mmc", "method": "r²SCAN, at 0 K, with the cell and atoms relaxed and without spin–orbit coupling", "check_against_measurements": {"summary": "For plain compounds the change of volume passed its check against diffraction, where differences between two missed by 1.6 percentage points (root mean square, 106 crystals), or 2.1 for those of Fe and Co (19). So did an additive's effect on it in alloys without Fe or Co, missing by 0.8 in 10 series. The heat was compared with calorimetry on 52 crystals, and on 11 additions, whose effects it missed by 3.7 kJ for each mole of atoms, against a bar of 2.5, and the energy above rivals is unchecked.", "properties": {"change of volume": {"bar": "missed, with an error in an additive's effect of 1.01 percentage points in alloys with Fe or Co, the only ones that missed, against a bar of 1 and 1.7 for predicting no change", "least_change_taken_as_resolved": "2.2 percentage points"}, "heat of reaction": {"bar": "missed, with an error in a change of 11 kJ for each mole of atoms, against a bar of 8 and 27 for predicting no change", "least_change_taken_as_resolved": "11.1 kJ/mol of atoms"}}}, "warnings": "The compound is in the lowest of the ordered structures that were tried, which isn't always the one that is known, and it may form only when hot or under pressure. Most measured compounds of Cu, Ni, Fe and Co give out more heat than is calculated, so a positive heat needn't mean that one doesn't form. The rivals are the elements and a list of binary compounds, calculated in the same way, with no solid solutions or ternary compounds. Phonons aren't tested.", "volume_change_on_forming_from_the_solid_elements_percent": -14.47, "heat_of_formation_kJ_per_mole_of_atoms": -12.26, "energy_above_its_rivals_kJ_per_mole_of_atoms": 2.01, "rivals_lowest_mixture_by_shares_of_the_atoms": {"Ni": 0.417, "Ni3Sn2": 0.417, "NiIn": 0.167}, "largest_move_of_an_atom_on_relaxing_angstrom": 0.04, "largest_strain_of_the_cells_shape_percent": 0.4, "passes_the_test_of_stability": true, "test_of_stability": "On relaxing, no atom moves by over 0.6 Å and the cell's shape strains by at most 12%. The crystal also lies at most 5 kJ for each mole of atoms above its rivals, or, if the compound without additives already lies above its own rivals, at most 5 kJ more than that.", "volume_cubic_angstrom_per_atom": 12.549, "density_g_per_cm3": 9.709, "structure_before_relaxing": {"cell_angstrom": [[4.9607, -4.5454, 0.0], [4.9607, 4.5454, 0.0], [-0.7959, 0.0, 6.681]], "symbols": ["Ni", "Ni", "Ni", "Ni", "Ni", "Ni", "In", "In", "Ni", "Ni", "Ni", "Ni", "Ni", "Ni", "Sn", "Sn", "Ni", "Ni", "Ni", "Ni", "Ni", "Ni", "Sn", "Sn"], "fractional_positions": [[0.25, 0.5892, 0.0892], [0.75, 0.4108, 0.9108], [0.92253, 0.58333, 0.25587], [0.07747, 0.41667, 0.74413], [0.42253, 0.24413, 0.91667], [0.57747, 0.75587, 0.08333], [0.58333, 0.41667, 0.25], [0.41667, 0.58333, 0.75], [0.58333, 0.92253, 0.75587], [0.08333, 0.74413, 0.57747], [0.25587, 0.91667, 0.92253], [0.4108, 0.75, 0.4108], [0.75587, 0.57747, 0.58333], [0.9108, 0.0892, 0.75], [0.91667, 0.75, 0.91667], [0.75, 0.91667, 0.41667], [0.91667, 0.25587, 0.42253], [0.41667, 0.07747, 0.24413], [0.5892, 0.25, 0.5892], [0.74413, 0.08333, 0.07747], [0.0892, 0.9108, 0.25], [0.24413, 0.42253, 0.41667], [0.25, 0.08333, 0.58333], [0.08333, 0.25, 0.08333]]}, "structure_after_relaxing": {"cell_angstrom": [[4.9484, -4.5535, 0.0123], [4.9484, 4.5535, 0.0123], [-0.7774, 0.0, 6.681]], "symbols": ["Ni", "Ni", "Ni", "Ni", "Ni", "Ni", "In", "In", "Ni", "Ni", "Ni", "Ni", "Ni", "Ni", "Sn", "Sn", "Ni", "Ni", "Ni", "Ni", "Ni", "Ni", "Sn", "Sn"], "fractional_positions": [[0.24804, 0.5936, 0.09219], [0.75196, 0.4064, 0.90781], [0.92514, 0.58467, 0.25822], [0.07486, 0.41533, 0.74178], [0.42527, 0.23938, 0.91707], [0.57473, 0.76062, 0.08293], [0.58221, 0.41779, 0.25], [0.41779, 0.58221, 0.75], [0.58467, 0.92514, 0.75822], [0.08268, 0.74381, 0.57553], [0.25619, 0.91732, 0.92447], [0.4064, 0.75196, 0.40781], [0.76062, 0.57473, 0.58293], [0.91083, 0.08917, 0.75], [0.91604, 0.74819, 0.91608], [0.74819, 0.91604, 0.41608], [0.91732, 0.25619, 0.42447], [0.41533, 0.07486, 0.24178], [0.5936, 0.24804, 0.59219], [0.74381, 0.08268, 0.07553], [0.08917, 0.91083, 0.25], [0.23938, 0.42527, 0.41707], [0.25181, 0.08396, 0.58392], [0.08396, 0.25181, 0.08392]]}, "additives_sites": "One ordered arrangement, the lowest that the learned potential PET-MAD found on relaxing candidates. It also gave the starting volume.", "unused_percentage": "Where the design's additive is \"none\", nothing is added, and the percentage beside it has no effect.", "run_times": ["search of arrangements with the learned potential PET-MAD (24 atoms): 17 s on 16 vCPUs (AMD EPYC).", "r²SCAN relaxation of the cell (24 atoms): 1,729 s on 16 vCPUs (Intel Xeon).", "r²SCAN relaxation of the cell (24 atoms): 885 s on 60 vCPUs (Intel Xeon).", "r²SCAN bands in the DFT code (24 atoms): 264 s on 16 vCPUs (Intel Xeon)."]}